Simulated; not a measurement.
{"formula": "BaNiS2", "space_group": "P4/nmm", "property": "vacancy", "of": {"defect": "S vacancy", "site": ["S", "2a", 0.75, 0.25, 0], "charge": 0}, "method": {"name": "r²SCAN supercell, relaxed in a fixed cell", "program": "dft", "known_error": "In 25 pure metals the vacancy's energy was 0.3 eV from the measured one on average and up to 1.1 eV off; no alloy or metallic compound was checked, and of magnetic compounds only two oxides, whose O vacancies were 0.3 and 0.9 eV too high."}, "notes": ["It is in an antiferromagnetic supercell of 64 atoms that repeats every 12.6 Å.", "In the compound the chemical potential of S is at most its element's, and wherever it is lower, the vacancy costs less by as much.", "An element's sites are numbered in the order in which the structure lists them.", "The remaining notes are on the crystal's structure and ground state.", "Without a U, r²SCAN can turn an insulating sulfide or selenide with moments into a metal, as r²SCAN did GaV₄S₈ in our tests, though most such metals had no gap in HSE06 either.", "r²SCAN can give a metal moments that are too large, or that the real one lacks, and can choose the wrong order."], "caution": "The crystal's structure or ground state is in some doubt; see the notes after the results.", "values": {"formation_energy_with_its_atom_put_in_its_element_eV": 1.34, "the_same_with_no_atom_moved_eV": 2.23, "element_as": "orthorhombic S₈ (space group Fddd)", "change_of_net_moment_muB": 0.0}, "structure": {"origin_choice": 2, "cell": {"a": 4.489, "c": 8.887}, "sites": [["Ba", "2c", 0.25, 0.25, 0.3044], ["Ni", "2c", 0.25, 0.25, 0.9168], ["S", "2a", 0.75, 0.25, 0], ["S", "2c", 0.25, 0.25, 0.6579]], "relaxed_in": "r²SCAN", "starting_structure": "a measured one from the Crystallography Open Database"}, "ground_state": {"method": "r²SCAN", "program": "dft", "energy_above_hull_meV_per_atom": 22, "magnetic_order": "antiferromagnetic"}, "notes_on_the_results": {"notes": ["Of the sites that DFT relaxed, the cheapest is S1.", "Relaxing moves the nearest atoms: 4 Ni by 0.23 Å outwards.", "A learned potential (PET-OMat) gave DFT its first guesses, and found no other low minimum by pushing the atoms around this vacancy. Also relaxed: S2, 0.75 eV higher (its largest move is Ni's 0.28 Å). That comparison is only on the relaxation's coarser k-points.", "The remaining notes are on the crystal's structure and ground state.", "In its magnetic order, a distortion strains the crystal by up to 0.3%, which is averaged out in the structure that is given."]}, "run_times": {"this_property": ["The learned potential PET-OMat, relaxations of a supercell with a vacancy (63 atoms, 2 defect positions): 34 s on 16 vCPUs (AMD EPYC).", "r²SCAN relaxation in a fixed cell, 3 runs (16 k-points, spin-polarised): from 93 s (64 atoms, 4 steps) to 1.9 min (63 atoms, 5 steps) on 16 vCPUs (AMD EPYC), summing to 5.1 min.", "r²SCAN single point, 4 runs (spin-polarised): from 33 s (16 atoms, 500 k-points) to 9.6 min (63 atoms, 5×5×5 k-mesh) on 16 vCPUs (AMD EPYC), summing to 13 min.", "r²SCAN single point (16 atoms, 64 k-points, spin-polarised): 32 s on 4 vCPUs (AMD EPYC).", "Together these used 5.0 vCPU-hours.", "Its runs, timed or not, include those on the perfect crystal, but not any shared ones behind its element's energy."]}}